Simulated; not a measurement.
{"capacitor": "A film of wurtzite Al₀.₆₇Sc₀.₃₃N (0001), 8 cation planes thick, at the polar bulk's lattice, between N-ended WN(0001) electrodes", "model": "It's a periodic stack at 0 K, which starts as one domain with abrupt, coherent interfaces, though the search may move their outermost anions. One slab of the electrode joins the film's top to the next image's bottom, which shorts the capacitor. The cell's area is 27.6 Å², each plane has 3 of the film's cations, and the electrodes are strained onto it. The alloy is one ordered arrangement, with the same composition in every layer, and its rarer cations in zigzag chains of neighbours across the film, so its gap can differ from a random alloy's. Unless a change is named, the film starts stoichiometric, in whole bilayers. Polarisation is counted from the flat, layered form's, so it points to the metal-polar face.", "method": "Plane-wave PAW DFT in VASP 6.6.1 at 520 eV, with 6 irreducible k-points, Gaussian smearing of 0.15 eV and no spin. For each face the learned potential PET-MAD proposed structures, from a basin-hopping search of the registry and the outermost atoms' places, at one orientation of the electrode. Where it found several low ones, they were ranked by three DFT steps each, in a film of 6 cation planes whose middle was held as in the bulk. The whole stack's atoms and its third cell vector were then relaxed in r²SCAN+rVV10, with PET-MAD proposing the steps. Every other method is a single point on that structure. A barrier is the distance from the Fermi level to the film's band edge, extrapolated to its outermost cations along the straight line of the electrostatic potential at its middle's atoms, whose slope is the field. In a polar (001) fluorite that line is fitted with a tail from each face, which falls to 31% a plane, so its field is the one that the middle would have without the faces' distortions. r²SCAN+rVV10's edges are those of a crystal that repeats the film's middle, on a Γ-centred mesh and without spin–orbit coupling. Each other method's edges are those, moved by its difference from r²SCAN+rVV10 in the bulk. r²SCAN+rVV10, PBEsol, LDA and RPBE, whose gaps are too small, are each self-consistent in the whole stack, as is TASK, whose gap is wider. The values with HSE06's edges keep r²SCAN+rVV10's potential and Fermi level in the stack. The polarisation is the Berry phase of the crystal that repeats the middle, and the displacement field adds the electrons' response to the film's field, by PBEsol's optical permittivity. A layer's offset is null where it lacks a fifth or more of the bulk's anions. A contact is a pair within 1.2 times the sum of its covalent radii, and isn't a bond where anions lie between two metals.", "known_errors": "These ideal interfaces miss our marks against measured ones, which are rough, oxidised and full of defects. Our 52 barriers with HSE06's edges are a mean of 0.6 eV (28%) off, counting three that we couldn't calculate as wholly wrong, and their changes between electrodes 0.47 eV (94%), with 71% of signs right. In GaN the Fermi level always came out too near the valence band, by up to 1.2 eV. In our own tests, HSE06 in the whole stack differed from its edges alone by a mean of 0.15 eV, and by up to 0.7 (25%). An electrode twice as thick moved two stacks' barriers by up to 0.07 eV (3%), and Quantum ESPRESSO matched VASP's PBEsol barriers to a mean of 0.01 eV (under 1%). The barriers' changes on switching also miss our mark. Eight are a mean of 0.7 eV (130%) from measured ones, which is worse than guessing no change. SrRuO₃'s screening length on BaTiO₃ is 2.1 and 3.4 times two measured ones. An electrode twice as thick moved two stacks' changes by 0.05 eV (14 and 10%). Faces of nearly the same energy can have very different barriers, and the search can miss a lower one. Between HfO₂, Hf₀.₅Zr₀.₅O₂ and ZrO₂ on one electrode, beyond the usual shift between those films, 30% of the barriers differed by over 0.25 eV (14% of their mean), and the worst by 2.5 eV, which can reverse the change on switching. So such a difference may come from the face that was found, and not from the film or electrode.", "numerical_checks": "The relaxation took 7 DFT points, and left a largest force of 0.024 eV/Å. A single point with spin ended with no moment over 0.05 µB. A finer k-mesh moves PBEsol's barriers by up to 0.011 eV (0.4% of its gap), and the voltage across the film from 0.361 to 0.357 V (by 1%).", "doubts": ["Some of these results are doubtful; see the notes after them."], "the_film's_bulk": {"lattice": "stress-free", "atoms_in_its_cell": 12, "that_cell's_r²SCAN+rVV10_edges_A": [5.636, 5.657, 4.96], "angles_deg": [90.0, 90.0, 119.9], "gaps_eV": {"r²SCAN+rVV10": 3.28, "PBEsol": 2.8, "LDA": 2.75, "RPBE": 2.94, "TASK": 3.93, "HSE06": 4.2}, "the_polar_phase's_r²SCAN+rVV10_polarisation_across_the_film_uC_per_cm2": 106.3, "its_PBEsol_optical_permittivity": 5.7}, "the_electrodes": {"crystal": "NiAs-type WN", "face": "N-ended WN(0001)", "r²SCAN+rVV10_bulk_a_b_c_A": [2.826, 2.826, 5.783], "principal_strains_to_fit_the_film_percent": [0.2, -0.3], "atomic_planes": 7, "atoms_in_its_first_plane": {"N": 4}}, "on_switching": {"about": "The downward state is the upward one inverted. Each polarity has its own lowest interfaces, so these include any change in their bonding or registry, which a real electrode may not follow. The effective screening length is ε₀ times the barrier's change over the displacement field's, and is negative where that bonding outweighs the imperfect screening.", "either_electrode": {"electron_barrier_with_the_polarisation_pointing_away_less_towards_it_eV": {"r²SCAN+rVV10": -0.39, "PBEsol": -0.36, "LDA": -0.35, "RPBE": -0.35, "TASK": -0.46, "the_methods_agree_in_sign": "yes", "PBEsol_on_a_finer_k-mesh": -0.36}, "r²SCAN+rVV10_effective_screening_length_A": -0.016}}, "polarised_upwards": {"outcome": "It stays polar, with 102% of the bulk's polarisation across its middle.", "between_the_outermost_cation_planes_A": 17.46, "barriers_at_the_bottom_and_top_eV": {"HSE06's edges on r²SCAN+rVV10's line-up": {"for_electrons": [3.03, 3.42], "for_holes": [1.22, 0.84]}, "r²SCAN+rVV10": {"for_electrons": [2.69, 3.08], "for_holes": [0.65, 0.26]}, "PBEsol": {"for_electrons": [2.25, 2.61], "for_holes": [0.6, 0.24]}, "LDA": {"for_electrons": [2.22, 2.57], "for_holes": [0.59, 0.23]}, "RPBE": {"for_electrons": [2.39, 2.74], "for_holes": [0.61, 0.26]}, "TASK": {"for_electrons": [3.26, 3.72], "for_holes": [0.72, 0.26]}, "PBEsol_on_a_finer_k-mesh": {"for_electrons": [2.26, 2.62], "for_holes": [0.59, 0.24]}}, "upward_field_in_the_film_MV_per_cm": {"r²SCAN+rVV10": 2.2, "PBEsol": 2.1, "LDA": 2.0, "RPBE": 2.0, "TASK": 2.6}, "r²SCAN+rVV10_in_the_middle": {"upward_polarisation_of_its_structure_at_no_field_uC_per_cm2": 108.7, "upward_displacement_field_uC_per_cm2": 109.8, "strain_across_the_film_percent": 0.3}, "r²SCAN+rVV10_cation_planes_from_the_bottom": {"height_A": [0.0, 2.48, 4.98, 7.47, 9.96, 12.44, 14.92, 17.46], "cations'_offset_above_their_layer's_anions_A": [0.46, 0.53, 0.52, 0.52, 0.52, 0.51, 0.51, 0.58], "that_offset_in_the_bulk_A": [0.5, 0.5, 0.5, 0.5, 0.5, 0.5, 0.5, 0.5], "states_at_the_Fermi_level_per_eV_and_cation": [0.0064, 0.0042, 0.00057, 0.00022, 0.00052, 0.00029, 0.003, 0.0029], "cations'_mean_Bader_charge_e": [2.24, 2.23, 2.23, 2.23, 2.23, 2.23, 2.23, 2.25]}, "r²SCAN+rVV10_interfaces": {"bottom": {"outermost_cations_to_the_electrode's_first_plane_A": 2.21, "that_plane's_buckling_A": 0.15, "outermost_non-metals'_heights_beyond_those_cations_A": {"N": [-0.12, 0.73, 0.75]}, "contacts_from_the_film_to_the_electrode": [{"pair": "N–N", "per_nm2": 7.2, "shortest_and_mean_A": [1.43, 1.43]}, {"pair": "Sc–N", "per_nm2": 3.6, "shortest_and_mean_A": [2.16, 2.16]}, {"pair": "Sc–W", "per_nm2": 10.9, "shortest_and_mean_A": [3.64, 3.72]}], "Bader_charge_of_the_electrode's_nearer_half_e_per_nm2": -1.97, "outermost_non-metals'_mean_Bader_charges_e": {"N": -1.58}, "search": "PET-MAD relaxed 192 structures, and DFT tried 2. In J/m² over the chosen one they had 0.00, 1.20 in r²SCAN+rVV10, roughly, and 0.00, 0.31 on PET-MAD."}, "top": {"outermost_cations_to_the_electrode's_first_plane_A": 1.91, "that_plane's_buckling_A": 0.09, "outermost_non-metals'_heights_beyond_those_cations_A": {"N": [-0.61, -0.6, -0.52]}, "contacts_from_the_film_to_the_electrode": [{"pair": "Al–N", "per_nm2": 7.2, "shortest_and_mean_A": [2.04, 2.05]}, {"pair": "Sc–N", "per_nm2": 7.2, "shortest_and_mean_A": [2.28, 2.31]}, {"pair": "Sc–W", "per_nm2": 10.9, "shortest_and_mean_A": [3.18, 3.55]}, {"pair": "Al–W", "per_nm2": 3.6, "shortest_and_mean_A": [3.31, 3.31]}], "Bader_charge_of_the_electrode's_nearer_half_e_per_nm2": -5.98, "outermost_non-metals'_mean_Bader_charges_e": {"N": -2.18}, "search": "PET-MAD relaxed 192 structures, and DFT tried 4. In J/m² over the chosen one they had 0.02, 0.00, 0.03, 0.01 in r²SCAN+rVV10, roughly, and -0.01, 0.00, 0.01, 0.02 on PET-MAD."}}, "r²SCAN+rVV10_structure": {"formula": "N40Sc8Al16W12", "cell_A": [[5.636, 0.0, 0.0], [-2.818, 4.905, 0.0], [-1.178, 0.844, 29.837]], "atoms_x_y_z_A": "N -2.52 4.64 -4.91; N 0.24 4.62 -4.89; N -1.12 2.18 -4.87; N 1.69 2.19 -4.78; W 4.50 0.52 -3.52; W 3.11 3.01 -3.45; W 0.27 3.02 -3.44; W 1.70 0.54 -3.44; N 0.30 4.65 -2.28; N -2.54 4.64 -2.27; N -1.14 2.07 -2.15; N 1.68 2.31 -2.12; N 4.50 1.76 -0.75; N 1.68 2.65 -0.73; Sc 2.79 4.66 -0.14; Al -0.02 3.04 0.07; Al 2.80 1.37 0.07; N -0.86 4.66 0.12; N 0.18 2.79 1.89; N 3.00 1.62 1.89; N 2.63 4.66 2.06; Sc -0.86 4.66 2.32; Al 4.73 1.42 2.55; Al 1.91 2.98 2.55; N 4.66 1.54 4.42; N 1.84 2.88 4.42; N -0.75 4.66 4.56; Sc 2.82 4.66 4.93; Al 0.06 2.99 5.01; Al 2.88 1.42 5.01; N 0.14 2.89 6.89; N 2.95 1.53 6.89; N 2.73 4.66 7.08; Sc -0.82 4.66 7.43; Al 4.74 1.44 7.49; Al 1.92 2.98 7.49; N 4.66 1.54 9.37; N 1.84 2.88 9.37; N -0.75 4.66 9.59; Sc 2.79 4.66 9.91; Al 0.06 2.98 9.99; Al 2.88 1.45 9.99; N 0.15 2.88 11.86; N 2.96 1.55 11.86; N 2.71 4.67 12.07; Sc -0.81 4.67 12.36; Al 4.73 1.45 12.49; Al 1.91 2.98 12.49; N 4.66 1.56 14.37; N 1.84 2.87 14.37; N -0.73 4.67 14.49; Sc 2.82 4.67 14.83; Al 0.06 3.01 14.97; Al 2.88 1.42 14.97; N 0.10 2.91 16.86; N 2.92 1.51 16.86; N 2.66 4.67 16.95; Al 4.71 1.45 17.42; Al 1.89 2.98 17.42; Sc -0.88 4.66 17.56; N 1.90 2.27 19.34; N -0.92 2.16 19.34; N 0.49 4.66 19.37; N -2.27 4.67 19.43; W 3.31 1.39 20.59; W 0.50 1.39 20.61; W 1.92 3.86 20.61; W -0.90 3.83 20.63; N 1.90 2.23 21.97; N 0.51 4.66 22.00; N -0.92 2.19 22.02; N -2.30 4.67 22.09; W 3.26 1.37 23.46; W 0.53 1.48 23.50; W 1.88 3.81 23.50; W -0.83 3.82 23.51"}}, "notes_on_the_results": {"doubts": ["In this stack, the bottom electrode's plane 1, counted from the film, slid over the next by 1.6 Å, out of its crystal's stacking.", "In this stack, the top electrode's plane 1, counted from the film, slid over the next by 1.6 Å, out of its crystal's stacking.", "In this stack, in r²SCAN+rVV10 a band edge at a face is within 0.3 eV of the Fermi level or past it, so carriers may spill into the film and screen it more than they would with the true gap."]}, "run_times": ["r²SCAN+rVV10 relaxation of the film's bulk crystal in VASP (12 atoms): 1,844 s on 32 vCPUs (AMD EPYC).", "r²SCAN+rVV10, PBEsol, LDA, RPBE, TASK band edges of the film's bulk crystal in VASP (12 atoms): 82 s on 32 vCPUs (Intel Xeon).", "HSE06 band edges of the film's bulk crystal in VASP (12 atoms): 927 s on 32 vCPUs (AMD EPYC).", "r²SCAN+rVV10 Berry phases and PBEsol optical permittivity of the film's bulk crystal in VASP (12 atoms): 672 s on 32 vCPUs (AMD EPYC).", "r²SCAN+rVV10 relaxation of an electrode's bulk crystal in VASP (4 atoms): 289 s on 16 vCPUs (Intel Xeon).", "search for an interface's structure with the learned potential PET-MAD, 2 runs (52 atoms): 223 to 292 s each on 32 vCPUs (AMD EPYC).", "first relaxation of a capacitor with the learned potential PET-MAD, 6 runs (64 to 76 atoms): 16 to 34 s each on 8 vCPUs (AMD EPYC).", "r²SCAN+rVV10 relaxation of a capacitor in VASP, with steps from PET-MAD, 6 runs (64 to 76 atoms): 577 to 1,663 s each on 32 vCPUs (AMD EPYC, Intel Xeon).", "r²SCAN+rVV10 single point of a capacitor in VASP, with Bader charges by critic2 (76 atoms): 300 s on 32 vCPUs (AMD EPYC).", "PBEsol, LDA, RPBE single points of a capacitor in VASP (76 atoms): 300 s on 32 vCPUs (AMD EPYC).", "PBEsol single point of a capacitor in VASP (76 atoms): 253 s on 32 vCPUs (Intel Xeon).", "r²SCAN+rVV10 single point of a capacitor with spin in VASP (76 atoms): 506 s on 32 vCPUs (AMD EPYC).", "TASK single point of a capacitor in VASP (76 atoms): 429 s on 32 vCPUs (AMD EPYC).", "r²SCAN+rVV10 band edges and Berry phase of a crystal that repeats the film's middle in VASP (12 atoms): 117 s on 32 vCPUs (AMD EPYC)."]}